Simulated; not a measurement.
{"formula": "V4O7F5", "space_group": "P1", "property": "magnetic ground state among collinear orders", "method": {"name": "r²SCAN+U (U = 1 eV on V)", "program": "dft", "known_error": "On oxides and halides with a U in our tests, it told rightly whether a magnet has a net moment or is an antiferromagnet in 158 of 184, missed measured ordered moments by 0.3 μB on average, and gave an order to 10 of 11 that really have none. Its competing phases and elements may have used any of our builds. Put on one zero, their energies agreed within 0.13 meV per atom in nine of ten, but about one magnetic run in fifty ended in another state."}, "notes": ["The moments are spins alone, and a site's is that within a sphere whose radius is about 0.4 of its atom's shortest bond.", "A label such as V2 counts that element's sites, in the structure's order.", "A U can give moments to a compound with one d electron that really has none, as it does the metal SrVO₃, and VO₂, whose ions really pair."], "caution": "Some of these results are doubtful; see the notes after them.", "structure": {"cell": {"a": 5.102, "b": 5.255, "c": 7.308, "alpha": 88.13, "beta": 89.84, "gamma": 89.44}, "sites": [["V", "1a", 0, 0, 0], ["V", "1a", 0.0431, 0.0632, 0.4907], ["V", "1a", 0.4906, 0.5094, 0.0579], ["V", "1a", 0.5643, 0.5344, 0.5609], ["O", "1a", 0.1273, 0.0307, 0.2793], ["O", "1a", 0.2579, 0.3226, 0.994], ["O", "1a", 0.4509, 0.5288, 0.278], ["O", "1a", 0.6231, 0.5319, 0.7777], ["O", "1a", 0.8256, 0.7551, 0.0652], ["O", "1a", 0.8435, 0.318, 0.4827], ["O", "1a", 0.9547, 0.0282, 0.781], ["F", "1a", 0.2466, 0.7461, 0.5709], ["F", "1a", 0.3318, 0.8268, 0.983], ["F", "1a", 0.342, 0.229, 0.576], ["F", "1a", 0.7543, 0.8327, 0.48], ["F", "1a", 0.7565, 0.2516, 0.0781]], "relaxed_in": "r²SCAN+U (U = 1 eV on V)", "starting_structure": "a calculated one from the Materials Project"}, "values": {"magnetic_order": "antiferromagnetic", "kind_of_order_is_decided_in_this_method": true, "net_moment_μB_per_formula_unit": 0.0, "site_moments_μB": {"V2": [0.13, -0.13], "V4": [0.69, -0.69], "O4": [0.12, -0.12], "O6": [0.08, -0.08]}, "list_of_orders": [{"order": "the ground state's order (spins opposed in all of the V4–V4 pairs at 5.10 Å, all at 5.25 Å and none at 7.31 Å)", "energy_meV_per_magnetic_atom": -5.5}, {"order": "spins opposed in all of the V4–V4 pairs at 5.10 Å, all at 5.25 Å and all at 7.31 Å", "energy_meV_per_magnetic_atom": -5.5}, {"order": "spins opposed in none of the V4–V4 pairs at 5.10 Å, all at 5.25 Å and none at 7.31 Å", "energy_meV_per_magnetic_atom": -4.0}, {"order": "spins opposed in none of the V4–V4 pairs at 5.10 Å, all at 5.25 Å and all at 7.31 Å", "energy_meV_per_magnetic_atom": -4.0}, {"order": "parallel spins", "energy_meV_per_magnetic_atom": 0}]}, "ground_state": {"method": "r²SCAN+U", "program": "dft", "energy_above_hull_meV_per_atom": 40}, "notes_on_the_results": {"notes": ["By their coarse meshes of k-points, the list's energies can be several meV off.", "Another structure of this formula, one from the Materials Project in space group P1 too but with its atoms arranged differently, lies 29 meV per atom below the crystal.", "Spins are opposed in all of the V4–V4 pairs at 5.10 Å and in all at 5.25 Å. The spins form alternating (110) layers, 3.7 Å apart.", "This is the lowest state found from nine collinear starts. The list's distances and energies, per magnetic atom, are from rougher runs with fewer k-points, on the structure relaxed from parallel spins. With the full k-points, and relaxed only where that promised a gain, this state lies 5.5 meV per magnetic atom below parallel spins. Relaxing this order promised next to no gain, so its structure is the one to which the parallel start relaxed. The list leaves out further states, from −1.4 up. The atoms that count as magnetic here are 1/4 of the V.", "The electrons with a U may settle in several states, and this is the lowest that a search found in this cell."]}}